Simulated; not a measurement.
{"formula": "PrHo3S6", "space_group": "P2_1/m", "property": "dielectric response", "method": {"name": "r²SCAN perturbation theory, at 0 K", "program": "our DFT code", "known_error": "In our tests against measurements, in r²SCAN, electronic permittivities of main-group and closed-shell compounds were typically 4% too high (65 crystals), and static ones under 20 were 4% off (85, mostly measured at room temperature), but no tested crystal had 4f in the core without being an oxide."}, "notes": ["In our tests on crystals that have gaps under 1.5 eV and no Pb or Bi, the electronic permittivity was up to 40% off.", "The indices and the reflectance, at normal incidence, hold well below the gap and above the vibrations, and the polarisability is by Clausius and Mossotti's relation. A single permittivity is a mean over directions, and the single index and the reflectance follow from the mean electronic permittivity. The principal indices are listed lowest first, and the birefringence is their spread.", "Tensors have x along a and y in the plane of a and b, and a Born tensor is that of the atom at its site's listed position, with a row for each direction of the field. An element's sites are numbered in the structure's order.", "The listed frequencies are harmonic, at Γ and transverse, with each degenerate set given once. Stability away from Γ wasn't calculated.", "The remaining notes are on the crystal's structure and ground state.", "Pr and Ho are calculated as trivalent, with their 4f electrons held in the core, so those moments and levels are left out. Their PAW files are pslibrary's, regenerated with an added f projector that was set by agreement with VASP.", "The gap in r²SCAN is typically 20 to 30% too narrow, by our tests."], "caution": "Some of these results are doubtful; see the notes after them.", "structure": {"cell": {"a": 11.043, "b": 3.979, "c": 11.321, "beta": 108.8}, "sites": [["Pr", "2e", 0.0497, 0.25, 0.1954], ["Ho", "2e", 0.1615, 0.25, 0.5871], ["Ho", "2e", 0.4421, 0.25, 0.3328], ["Ho", "2e", 0.6797, 0.25, 0.0019], ["S", "2e", 0.1195, 0.25, 0.9635], ["S", "2e", 0.3943, 0.25, 0.558], ["S", "2e", 0.4778, 0.25, 0.1115], ["S", "2e", 0.7332, 0.25, 0.7715], ["S", "2e", 0.8024, 0.25, 0.2514], ["S", "2e", 0.918, 0.25, 0.5928]], "relaxed_in": "r²SCAN", "starting_structure": "a calculated one from the Materials Project"}, "values": {"static_permittivity": 15.6, "electronic_permittivity": 6.35, "ionic_permittivity": 9.21, "refractive_index": 2.52, "principal_refractive_indices": [2.494, 2.532, 2.535], "birefringence": 0.041, "reflectance_below_the_gap": 0.187, "electronic_polarisability_Å3_per_formula_unit": 36.0, "static_permittivity_tensor": [[14.3, 0, 0.2], [0, 17.0, 0], [0.2, 0, 15.4]], "electronic_permittivity_tensor": [[6.24, 0, -0.06], [0, 6.41, 0], [-0.06, 0, 6.41]], "born_charges_e": [{"site": "Pr", "mean": 3.9, "tensor": [[3.78, 0, -0.16], [0, 4.04, 0], [-0.33, 0, 3.89]]}, {"site": "Ho1", "mean": 3.93, "tensor": [[3.9, 0, -0.28], [0, 4.34, 0], [-0.09, 0, 3.54]]}, {"site": "Ho2", "mean": 3.97, "tensor": [[3.11, 0, 0.34], [0, 4.22, 0], [0.1, 0, 4.59]]}, {"site": "Ho3", "mean": 3.76, "tensor": [[3.91, 0, 0.09], [0, 3.64, 0], [0.4, 0, 3.73]]}, {"site": "S1", "mean": -2.54, "tensor": [[-2.34, 0, -0.32], [0, -2.98, 0], [-0.34, 0, -2.32]]}, {"site": "S2", "mean": -2.71, "tensor": [[-3.21, 0, -0.04], [0, -2.4, 0], [-0.01, 0, -2.51]]}, {"site": "S3", "mean": -2.49, "tensor": [[-2.58, 0, 0.41], [0, -2.31, 0], [0.24, 0, -2.58]]}, {"site": "S4", "mean": -2.63, "tensor": [[-2.76, 0, -0.44], [0, -3.04, 0], [-0.22, 0, -2.09]]}, {"site": "S5", "mean": -2.57, "tensor": [[-1.86, 0, 0.21], [0, -2.58, 0], [0.24, 0, -3.26]]}, {"site": "S6", "mean": -2.63, "tensor": [[-1.95, 0, 0.19], [0, -2.93, 0], [0.01, 0, -3.0]]}], "infrared_active_frequencies_cm-1": [43, 59, 65, 70, 77, 98, 119, 127, 134, 178, 181, 186, 187, 202, 203, 208, 220, 226, 228, 231, 248, 251, 279, 287, 297, 307, 333], "permittivity_that_each_adds": [0.0, 0.0, 0.02, 0.0, 0.0, 0.02, 0.15, 0.01, 0.07, 1.25, 1.52, 3.19, 0.09, 0.44, 0.05, 0.91, 0.09, 0.63, 0.0, 0.42, 0.09, 0.08, 0.01, 0.01, 0.01, 0.07, 0.08], "other_optical_frequencies_cm-1": [61, 62, 67, 71, 72, 81, 82, 101, 114, 127, 127, 151, 174, 197, 201, 214, 215, 217, 220, 227, 235, 245, 246, 250, 254, 264, 293, 303, 335, 345], "highest_polar_longitudinal_frequency_cm-1": 351}, "ground_state": {"method": "r²SCAN", "program": "our DFT code", "energy_above_hull_meV_per_atom": 0, "magnetic_order_without_4f_moments": "none"}, "notes_on_the_results": {"notes": ["The least direct gap is only 1.32 eV in r²SCAN, whose gaps are usually too narrow, so the electronic permittivity and the figures that grow with it may be too large. In our tests r²SCAN's ε∞ was 7% above measurement in GaAs, but 29% in Cu₂O, whose band edge has d states.", "Of the 9.21 that the ions add to the mean permittivity, 3.19 comes from the vibration at 186 cm⁻¹ (kinetic energy 79% S and 13% Ho), 1.52 from that at 181 cm⁻¹ (81% S and 11% Pr) and 1.25 from that at 178 cm⁻¹ (81% S and 12% Ho). The lowest vibration that adds 0.1 or more is at 119 cm⁻¹ (78% Ho and 13% Pr), and adds 0.15. The polar vibrations' mean frequency, weighted by what each adds and taken over inverse squares, is 189 cm⁻¹.", "The lowest optical vibration's kinetic energy is 80% Ho and 18% S, and the highest one's 95% S.", "The structure's symmetry forbids piezoelectricity."]}, "run_times": {"this_property": ["Our DFT code, r²SCAN DFPT Γ-point phonons, permittivity and Born charges with their ground state (20 atoms, 48 k-points, 336-point k-mesh for the field's response in a reduced basis): 14 min on 16 vCPUs (AMD EPYC)."]}}